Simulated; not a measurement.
{"material": "amorphous InGaZnO₄", "defect": "Ga vacancy", "method": "These results are calculated by density functional theory, in the hybrid HSE06 unless a key names another functional. The film is modelled by 6 periodic cells, with no surface, which were chosen from 8 for a low energy and a wide gap. First the learned potential PET-MAD-S 1.6 quenched them from the melt at about 60 K/ps, with springs to keep hot anions from pairing. r²SCAN then aged each by keeping whichever of over 100 local disturbances lowered it, and r²SCAN+rVV10 relaxed it to zero stress. Plain r²SCAN then relaxed its atoms once more. Each site is a random Ga atom of a cell. The film only relaxes about the defect, and isn't melted or annealed with it. The search can move the defect by a bond or more, and to another place at each charge. Our plane-wave PAW DFT code relaxed each charge at fixed volume and spin, first in r²SCAN (500 eV) from distorted starts and from the neighbouring charges' structures, and then in HSE06 (450 eV) from the best of those, at the k-point (¼, ¼, ¼), with Γ too for the band edges. Spin–orbit coupling and zero-point motion are left out. Charged cells have Kumagai and Oba's correction, and vertical levels that of Gake et al., both in our own code, with the film's dielectric constants from perturbation theory in r²SCAN, at Γ in one to three of its cells.", "known_error": "In our tests, mostly on vacancies, H and main-group guests in oxides and nitrides, a site's thermodynamic level in HSE06 moved by 0.05 eV in VASP at the same structures (root mean square), by 0.2 in a cell four times as large, and by 0.2 with 60% more starts, which moved a mean of six sites by 0.1. Most hardly moved, and a few by 1 eV or more. Those starts moved HSE06's vertical levels by 0.4 eV, and formation energies in both HSE06 and r²SCAN by 0.2, apart from two sites in Si₃N₄. Where we compared them, HSE06's gaps of such cells lay from about 1.5 eV under measured ones (SiO₂ and AlN) to about 1 over (Nb₂O₅), so whether a level near an edge is in a real film's gap isn't settled.", "check_against_measurements": "In HSE06, eleven vertical levels in amorphous oxides were 0.9 eV from measured absorption, photoemission and detrapping energies (root mean square), which misses our bar of 0.6, though an absorption also has the attraction that these leave out. The error in a change was 1.2 eV, against 2.1 for predicting none. HSE06's thermodynamic levels in two silicate glasses failed against redox potentials in melts: under 80% of pairs were in order, and changes were worse than predicting none. A melt compensates each charge and these cells don't, and the errors follow the defect's charge, by about 1 eV for each unit.", "definitions": "A level is the Fermi level at which two relaxed charges are equal in energy, whatever barrier lies between them. A vertical level keeps the atoms of its first charge, and has no attraction between electron and hole. Each method's edges are its own highest filled and lowest empty levels of the same cell with nothing added. They can be tail states, and they and the film's own traps can lie on the miscoordinated atoms that a fast quench leaves. U is the level at which a charge gains an electron less that at which it loses one. It is given only at sites where every carrier is on or beside the defect, so its mean needn't be the difference of the mean levels. A carrier counts as spread if under about half of it lies in a sphere of 15 atoms' volume. So small a cell can't hold a shallow, hydrogen-like state. A state with no unpaired electron is spin-restricted. Each method has its own state of each charge, which is the lowest that it found, except that one with a spread carrier has to be 0.7 eV lower to count, and one with a carrier trapped elsewhere 0.5 eV. Charges that weren't tried can be lower, as the film itself can trap further carriers. A bond is any contact within 0.45 Å of the covalent radii's sum that no third atom bridges at over 80°. Formation energies have the Fermi level at the method's own valence edge, and exchange atoms with α-Ga. They leave out what the glass itself gained, where undoing the defect shows a gain. An atom's spin or share is that in its Voronoi cell.", "charges_tried": ["−1", "−2", "−3"], "site": "1 of 6", "place_angstrom": [3.92, 10.62, 8.98], "bonds_of_the_Ga_that_was_there_in_r2scan": "O at 1.80, O at 1.86, O at 1.88, O at 1.90 Å", "the_host_cells_atoms_by_number_of_bonds_in_r2scan": {"Ga": {"4": 6, "5": 8, "6": 1}, "In": {"5": 6, "6": 9}, "O": {"2": 1, "3": 20, "4": 38, "5": 1}, "Zn": {"4": 11, "5": 3, "6": 1}}, "structure_before_relaxing_made_from_the_r2scan_host": {"lattice_angstrom": [[10.942, -0.154, -0.306], [-0.154, 10.827, 0.158], [-0.302, 0.157, 10.75]], "positions_angstrom": {"Ga1": [4.67, 2.75, 1.48], "Ga2": [8.18, 0.43, 5.32], "Ga3": [5.01, 9.77, 6.33], "Ga4": [0.41, 10.18, 9.8], "Ga5": [4.98, 7.7, 8.51], "Ga6": [7.88, 6.59, 10.1], "Ga7": [2.89, 10.76, 1.01], "Ga8": [5.82, 5.01, 3.67], "Ga9": [0.45, 5.38, 10.34], "Ga10": [8.26, 3.6, 6.56], "Ga11": [8.92, 6.56, 2.73], "Ga12": [6.26, 7.88, 3.9], "Ga13": [7.44, 6.81, 6.64], "Ga14": [8.37, 9.06, 1.46], "In15": [-0.2, 1.94, 5.29], "In16": [5.55, 2.37, 5.08], "In17": [5.66, 10.84, 2.97], "In18": [5.35, 5.43, 0.11], "In19": [1.69, 7.91, 7.05], "In20": [1.86, 0.28, 6.72], "In21": [2.35, 1.67, 3.27], "In22": [3.07, 6.03, 2.58], "In23": [0.12, 4.09, 2.6], "In24": [2.75, 7.51, -0.29], "In25": [2.45, 4.02, 5.53], "In26": [0.57, 8.9, 2.4], "In27": [7.82, 9.44, 8.82], "In28": [8.68, 3.73, 10.2], "In29": [10.15, 1.23, 0.97], "O30": [9.84, 9.07, 9.24], "O31": [10.08, 5.34, 3.38], "O32": [4.79, 6.64, 4.02], "O33": [7.09, 9.92, 10.76], "O34": [3.82, 6.34, 9.24], "O35": [3.52, 3.52, 7.54], "O36": [9.29, 3.31, 8.1], "O37": [1.39, 9.42, 11.23], "O38": [9.79, 8.13, 3.26], "O39": [4.58, 4.26, 5.17], "O40": [9.6, 5.67, 9.81], "O41": [1.33, 4.12, 9.21], "O42": [6.87, 3.57, 4.03], "O43": [8.33, 0.29, 7.45], "O44": [0.33, 1.56, 7.42], "O45": [2.93, 1.9, 1.26], "O46": [1.66, 6.07, 0.93], "O47": [4.3, 7.04, 1.15], "O48": [4.81, 9.42, 4.46], "O49": [6.53, 3.07, 7.01], "O50": [3.78, 11.0, 7.17], "O51": [2.11, 4.25, 3.4], "O52": [8.77, 2.26, 5.42], "O53": [2.21, -0.34, 2.62], "O54": [9.93, 10.03, 1.48], "O55": [2.04, 1.89, 5.3], "O56": [8.43, 5.36, 6.09], "O57": [6.29, 0.52, 5.81], "O58": [7.02, 4.96, 10.36], "O59": [2.82, 0.84, 9.75], "O60": [5.72, 6.28, 7.21], "O61": [6.14, 7.41, 10.08], "O62": [4.22, 3.69, 10.53], "O63": [6.76, 8.94, 2.45], "O64": [2.45, 5.96, 6.43], "O65": [1.06, 6.87, 9.0], "O66": [7.18, 8.17, 5.47], "O67": [4.83, 4.52, 2.15], "O68": [5.95, 9.24, 7.88], "O69": [6.26, 1.79, 1.43], "O70": [7.18, 6.3, 3.23], "O71": [4.48, 1.68, 3.42], "O72": [1.47, 9.47, 5.53], "O73": [0.13, 1.08, 10.25], "O74": [8.47, 7.42, 11.72], "O75": [7.66, 0.65, 3.5], "O76": [-0.36, 7.47, 6.56], "O77": [9.75, 10.63, 5.23], "O78": [3.97, 8.96, 9.68], "O79": [1.44, 9.65, 8.36], "O80": [11.18, 1.84, 2.84], "O81": [5.44, 1.08, 9.13], "O82": [4.58, 10.18, 1.33], "O83": [0.31, 4.06, 5.92], "O84": [2.0, 7.68, 3.3], "O85": [8.15, 7.33, 8.29], "O86": [9.11, 3.06, 1.6], "O87": [3.84, 8.24, 6.88], "O88": [8.72, 1.49, -0.64], "O89": [0.32, 3.55, 0.58], "Zn90": [0.23, 3.51, 7.78], "Zn91": [1.79, 2.4, -0.31], "Zn92": [9.68, 1.3, 8.42], "Zn93": [5.19, 4.44, 7.19], "Zn94": [7.72, 2.47, 2.73], "Zn95": [6.65, 0.99, 10.67], "Zn96": [2.66, 5.19, 8.29], "Zn97": [6.65, 1.21, 7.69], "Zn98": [10.31, 8.85, 5.02], "Zn99": [5.57, 8.6, 0.63], "Zn100": [10.29, 5.62, 5.32], "Zn101": [4.0, 2.49, 9.1], "Zn102": [2.89, 9.17, 4.14], "Zn103": [4.2, 6.64, 5.83], "Zn104": [10.15, 7.34, 8.29]}}, "gap_in_hse06_ev": 2.77, "gap_in_r2scan_ev": 1.57, "levels": [{"charges": "−1/−2", "above_valence_edge_in_hse06_ev": 2.08, "below_conduction_edge_in_hse06_ev": 0.69, "above_valence_edge_in_r2scan_ev": 0.64}, {"charges": "−2/−3", "above_valence_edge_in_hse06_ev": 1.34, "below_conduction_edge_in_hse06_ev": 1.43, "above_valence_edge_in_r2scan_ev": 0.81}, {"charges": "−1/−3", "above_valence_edge_in_hse06_ev": 1.71, "below_conduction_edge_in_hse06_ev": 1.06, "above_valence_edge_in_r2scan_ev": 0.73}], "vertical_levels": [{"from_charge": "−2", "to_charge": "−3", "above_valence_edge_in_hse06_ev": 2.83, "below_conduction_edge_in_hse06_ev": -0.06, "notes_on_hse06": ["Here it lies within the conduction band."]}, {"from_charge": "−3", "to_charge": "−2", "above_valence_edge_in_hse06_ev": 0.7, "below_conduction_edge_in_hse06_ev": 2.07}], "u_by_charge_in_hse06_ev": {"−2": -0.74}, "states_in_hse06": [{"charge": "−1", "unpaired_electrons": 0, "carriers": "on or beside the defect", "lowest_of_the_charges_tried_at_fermi_levels": "below 1.71 eV", "formation_energy_in_r2scan_ev": 7.4, "correction_included_in_hse06_ev": 0.31, "Ga_atoms_that_moved_over_1.2_angstrom_and_may_have_moved_the_defect": 1, "new_bonds_between_anions": ["O50–O57 at 1.43 Å"], "other_minima": [{"uncorrected_energy_over_this_in_hse06_ev": -0.22, "unpaired_electrons": 0, "carriers": "some trapped elsewhere in the film"}], "unpaired_electrons_tried_in_either_method": [0, 2], "starts": {"HSE06": 2, "r²SCAN": 23}, "largest_force_ev_per_angstrom": 0.046, "relaxed_positions_of_atoms_that_moved_over_0.15_angstrom": {"Ga2": [8.3, 0.45, 5.62], "Ga3": [5.31, 9.52, 6.12], "Ga4": [0.37, 10.09, 9.91], "Ga5": [4.88, 7.84, 8.52], "Ga7": [4.13, 10.64, -0.64], "In17": [5.4, 10.77, 2.94], "In20": [2.03, 0.37, 7.04], "In21": [2.36, 1.54, 3.18], "O30": [9.75, 9.13, 9.1], "O35": [3.5, 3.71, 7.5], "O37": [1.09, 9.09, 11.25], "O43": [8.16, 0.37, 7.5], "O45": [2.95, 2.17, 1.27], "O46": [1.74, 5.93, 0.93], "O48": [4.71, 9.26, 4.29], "O50": [3.94, 10.88, 6.6], "O51": [2.12, 4.41, 3.46], "O53": [2.02, -0.41, 2.93], "O54": [9.88, 10.16, 1.58], "O57": [4.7, 1.3, 6.75], "O59": [2.74, 1.1, 9.17], "O62": [4.51, 3.62, 10.46], "O63": [6.8, 9.1, 2.56], "O66": [6.84, 8.16, 5.55], "O67": [4.97, 4.49, 2.1], "O69": [6.38, 1.7, 1.66], "O72": [1.43, 9.54, 5.76], "O75": [6.57, 0.28, 5.02], "O77": [9.65, 10.64, 5.04], "O81": [5.42, 1.08, 9.43], "O82": [4.62, 10.27, 1.1], "O84": [1.89, 7.65, 3.4], "Zn91": [1.9, 2.26, -0.36], "Zn94": [7.66, 2.92, 2.57], "Zn95": [6.78, 1.01, 10.8], "Zn97": [6.41, 1.18, 7.82], "Zn101": [4.05, 2.57, 8.93], "Zn102": [2.73, 9.17, 4.31]}}, {"charge": "−2", "unpaired_electrons": 1, "carriers": "on or beside the defect", "formation_energy_in_r2scan_ev": 8.04, "correction_included_in_hse06_ev": 0.87, "Ga_atoms_that_moved_over_1.2_angstrom_and_may_have_moved_the_defect": 1, "atoms_with_most_spin": [{"atom": "O79", "spin": 0.81, "from_where_the_vacancy_was_made_angstrom": 2.7, "bonds": "Ga at 1.97, In at 2.26, In at 2.40 Å"}, {"atom": "O78", "spin": 0.12, "from_where_the_vacancy_was_made_angstrom": 1.6, "bonds": "Ga at 1.83, Ga at 1.99, In at 2.15 Å"}], "other_minima": [{"uncorrected_energy_over_this_in_hse06_ev": -0.42, "unpaired_electrons": 1, "carriers": "some trapped elsewhere in the film"}], "unpaired_electrons_tried_in_either_method": [1], "starts": {"HSE06": 3, "r²SCAN": 16}, "largest_force_ev_per_angstrom": 0.051, "relaxed_positions_of_atoms_that_moved_over_0.15_angstrom": {"Ga1": [4.61, 2.86, 1.3], "Ga2": [8.2, 0.55, 4.89], "Ga4": [0.27, 10.1, 10.21], "Ga5": [4.87, 7.9, 8.48], "Ga7": [4.21, 10.68, -0.64], "Ga8": [5.76, 4.88, 3.7], "Ga9": [0.47, 5.26, 10.44], "Ga10": [8.23, 3.44, 6.55], "Ga14": [8.46, 9.05, 1.59], "In15": [-0.04, 1.71, 5.38], "In16": [5.28, 2.17, 5.22], "In20": [2.27, 0.55, 7.11], "In21": [2.39, 1.52, 3.2], "In26": [0.61, 8.91, 2.59], "O35": [3.5, 3.7, 7.48], "O37": [1.13, 9.06, 11.4], "O38": [9.58, 8.15, 3.17], "O42": [6.72, 3.38, 4.12], "O43": [8.31, 0.34, 7.73], "O45": [2.91, 2.21, 1.32], "O46": [1.8, 5.99, 0.88], "O50": [4.14, 11.47, 6.76], "O51": [2.05, 4.45, 3.45], "O52": [8.92, 2.24, 5.34], "O53": [2.05, -0.44, 3.0], "O57": [6.55, 0.43, 5.63], "O59": [2.8, 1.19, 9.26], "O62": [4.31, 3.79, 10.36], "O66": [7.5, 8.0, 5.37], "O71": [4.47, 1.42, 3.5], "O72": [1.72, 9.75, 5.94], "O75": [7.76, 0.6, 3.09], "O77": [9.65, 10.53, 5.16], "O78": [3.68, 9.13, 9.49], "O79": [1.4, 9.73, 8.65], "O82": [4.73, 10.22, 1.05], "O84": [2.01, 7.66, 3.55], "O86": [9.09, 3.19, 1.7], "O88": [8.79, 1.58, -0.45], "Zn91": [1.9, 2.27, -0.34], "Zn93": [5.22, 4.47, 7.03], "Zn94": [7.59, 2.56, 2.66], "Zn97": [6.55, 1.05, 7.65], "Zn98": [9.51, 8.63, 5.1], "Zn99": [5.69, 8.53, 0.75], "Zn101": [4.17, 2.59, 8.89], "Zn102": [2.87, 9.26, 4.38]}}, {"charge": "−3", "unpaired_electrons": 0, "lowest_of_the_charges_tried_at_fermi_levels": "above 1.71 eV", "formation_energy_in_r2scan_ev": 8.86, "correction_included_in_hse06_ev": 1.7, "Ga_atoms_that_moved_over_1.2_angstrom_and_may_have_moved_the_defect": 1, "unpaired_electrons_tried_in_either_method": [0], "starts": {"HSE06": 2, "r²SCAN": 8}, "largest_force_ev_per_angstrom": 0.034, "relaxed_positions_of_atoms_that_moved_over_0.15_angstrom": {"Ga1": [4.61, 2.87, 1.29], "Ga2": [8.19, 0.55, 4.92], "Ga4": [0.34, 10.07, 9.98], "Ga5": [4.91, 7.88, 8.48], "Ga7": [4.2, 10.69, -0.64], "Ga8": [5.75, 4.88, 3.7], "Ga10": [8.23, 3.45, 6.53], "In15": [-0.04, 1.72, 5.36], "In16": [5.25, 2.17, 5.24], "In19": [1.58, 8.09, 7.03], "In20": [2.22, 0.45, 7.12], "In21": [2.39, 1.52, 3.19], "O35": [3.5, 3.72, 7.46], "O37": [1.14, 9.09, 11.3], "O38": [9.6, 8.13, 3.16], "O42": [6.71, 3.38, 4.13], "O43": [8.31, 0.33, 7.72], "O45": [2.9, 2.24, 1.32], "O46": [1.81, 6.0, 0.86], "O50": [4.1, 11.47, 6.77], "O51": [2.04, 4.47, 3.44], "O52": [8.91, 2.24, 5.33], "O53": [2.07, -0.43, 2.89], "O57": [6.53, 0.45, 5.65], "O59": [2.79, 1.18, 9.27], "O62": [4.33, 3.79, 10.35], "O64": [2.38, 6.11, 6.4], "O66": [7.51, 8.01, 5.33], "O68": [6.06, 9.2, 7.73], "O69": [6.18, 1.91, 1.38], "O71": [4.46, 1.42, 3.5], "O72": [1.73, 9.75, 5.81], "O75": [7.73, 0.61, 3.13], "O77": [9.64, 10.53, 5.17], "O79": [1.39, 9.67, 8.51], "O82": [4.71, 10.3, 1.08], "O84": [2.0, 7.68, 3.45], "O87": [3.84, 8.39, 6.9], "O88": [8.78, 1.57, -0.48], "Zn91": [1.88, 2.26, -0.34], "Zn93": [5.21, 4.49, 7.01], "Zn94": [7.6, 2.57, 2.67], "Zn96": [2.57, 5.32, 8.27], "Zn97": [6.56, 1.06, 7.66], "Zn98": [9.53, 8.63, 5.07], "Zn101": [4.13, 2.6, 8.88], "Zn102": [2.86, 9.26, 4.29], "Zn103": [4.1, 6.8, 5.82]}}]}